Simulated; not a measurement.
{"property": "formation energy and charge levels of a defect in a 2D semiconductor or insulator", "host": "monolayer WSi₂N₄ (MoSi₂N₄ type (α₁))", "formula": "WSi2N4", "defect": "O on an outer site of N", "symbol": "O_N", "series": ["Atoms on an outer site of N, in monolayer WSi₂N₄, with what is put in changing", "Monolayers with O on the site of an anion, with the host changing"], "method": "Plane-wave PAW DFT in our DFT code, on a free-standing monolayer that repeats only in its plane, with no symmetry and no vibrations. r²SCAN+rVV10 made 63 rough relaxations in a cell of 112 sites at one k-point, from different sites, remade bonds, random moves and net spins, and from the lowest neutral shapes among 120 relaxations in the learned potential PET-MAD and in another. r²SCAN+rVV10 relaxed the lowest few at each charge in the main cell of 252 sites at Γ, and HSE06, which has no dispersion here, relaxed the lowest few of those, and each charge's shape at the next. r²SCAN+rVV10 also tried HSE06's lowest. rev-vdW-DF2 relaxed only r²SCAN+rVV10's lowest, or failing that HSE06's. Each of these three functionals has its own lattice, which is held. Forces were brought under 0.025 eV/Å. The charges from −2 to +2 were tried. The screened hybrid is a single point on HSE06's structure. It is r²SCAN with a share of exact exchange that follows the sheet's calculated screening, from 11% at short range to 100% at long range. Spin–orbit coupling is only in the values that name it, which are single points with any moment along the normal. Each listed charge's lowest state in the main cell was tested by our DFT code's search for lower electronic states. A charged cell is corrected to a lone defect by our own form of the dielectric-slab correction (after Komsa and others, Phys. Rev. X 4, 031044), with r²SCAN+rVV10's static polarisabilities and the far atoms' potentials.", "lab_check_and_known_error": "This kind missed its lab check for levels, sites and ionisation energies, and passed it for the type of doping. The levels were measured by tunnelling in Mo and W dichalcogenides on substrates, while these sheets are free, and are themselves uncertain by 0.1 to 0.35 eV. With spin–orbit shifts added, HSE06's one-electron levels missed 21 measured depths by 0.30 eV on average (14% of the gap, against a mark of 10%), mostly by being shallower, and ordered 87% of clearly different pairs rightly. Its charge transition levels missed 12 by 0.29 eV (15%), the screened hybrid's by 0.27 (14%), and both ordered only 55% rightly. HSE06 had the measured type of doping in 24 of 26 cases, and the site, shape or spin in 10 of 14, some of them measured on thicker crystals, and two hosts' ionisation energies missed by 3% on average. Before doubtful measurements were set aside those were 25 of 29, 10 of 15 and, for three hosts, 6%. No formation energy was checked against a measurement. In r²SCAN+rVV10, and mostly in Mo and W dichalcogenides, a cell about twice as large moved formation energies and levels by 0.02 eV on average (under 1% of the mean energy or gap), though a shallow carrier's can move by 0.2. In that functional VASP repeated 49 formation energies to 0.02 eV on average (0.7% of their mean size), and 99 levels to under 0.01 eV (0.3% of the gap). In 59 cases from across this kind, a search with three times the starts found an HSE06 state that was over 0.1 eV lower (4% of a typical gap) at 10 of 195 charges, by up to 0.85 eV, though at none in a Mo or W dichalcogenide.", "definitions": "A defect counts as named while its guests stay near their sites and no other atom leaves its own by most of a bond. Other defects of the same atoms, such as swaps, weren't searched in full. Charge transition levels are thermodynamic, between the lowest shapes and spins found at each charge, and include the weakly screened energy of charging a sheet in vacuum. Of the band gaps, only the screened hybrid's and G₀W₀'s have that energy too, so a level just beyond another method's edge (a negative depth) can be inside a free sheet's gap. The screened hybrid's depths can be a few tenths of an eV too large, as its gap is mostly wider than G₀W₀'s and lacks spin–orbit coupling. A substrate or a dielectric would narrow the gap, and make donors and acceptors shallower. A carrier spreads over the cell if its mean weight on the outer half of the atoms is over 60% of that on all. A charge that is only such a carrier isn't counted, and a method that doesn't hold a charge has no value for its levels. A defect that is positive at mid-gap acts as a donor, and one that is negative as an acceptor, while a neutral one may still be a deep trap. There two charges are given where a level lies within 0.1 eV, and a neutral defect's spread carrier counts as given up. The screening length is 2π times the in-plane polarisability. One-electron levels are Kohn–Sham eigenvalues above that method's valence band, aligned by the far atoms with no charge correction. They're among the ten bands on either side of the last filled one, less those that spread over the cell. Without spin or spin–orbit coupling each holds two electrons. HSE06's solid reservoirs have r²SCAN+rVV10's cells, which are scaled to its own minimum unless they hold layers, chains or molecules. In a limit that is rich in one of the host's elements, the monolayer sets the other's, and no further compound is considered. A method in which the monolayer is unstable against its elements has no such limits. Heights count from the bent sheet, and nearest atoms are in Å from the defect's middle, with z along the normal. Moments are Hirshfeld's. A small v is a vacancy.", "notes": ["At the charge +2, r²SCAN+rVV10 didn't hold a further hole at the defect.", "In r²SCAN+rVV10 the level to the charge -2 lies well inside the conduction band, and isn't listed."], "host_values": {"lattice_constants_Å": {"HSE06": [2.889], "r²SCAN+rVV10": [2.892], "rev-vdW-DF2": [2.907]}, "bonds_in_HSE06_Å": {"Si–N": [1.73, 1.74], "W–N": [2.08]}, "band_gap_eV": {"HSE06": 2.64, "screened hybrid": 3.26, "r²SCAN+rVV10": 2.24, "rev-vdW-DF2": 2.08, "r²SCAN+rVV10 with spin–orbit coupling": 2.23, "G₀W₀ from r²SCAN, on HSE06's structure": 3.07}, "valence_band_from_the_vacuum_eV": {"HSE06": -5.48, "screened hybrid": -5.79, "r²SCAN+rVV10": -5.22, "rev-vdW-DF2": -5.35, "r²SCAN+rVV10 with spin–orbit coupling": -5.22}, "static_screening_length_in_r²SCAN+rVV10_Å": 46.8, "formation_energy_eV_per_formula_unit": {"HSE06": -7.08, "r²SCAN+rVV10": -7.95, "rev-vdW-DF2": -7.24}}, "formation_energy_when_neutral_eV": {"from O₂ gas and N₂ gas": {"HSE06": 0.77, "r²SCAN+rVV10": 0.67, "rev-vdW-DF2": 0.56}}, "charge_with_the_Fermi_level_at_mid_gap": {"HSE06": "+1", "screened hybrid": "+1", "r²SCAN+rVV10": "+1", "rev-vdW-DF2": "+1"}, "charges_stable_within_the_gap": {"HSE06": [1, -1], "screened hybrid": [1, -1]}, "charge_transition_levels": [{"transition": "(+1/0)", "from_the_vacuum_eV": {"HSE06": -3.37, "screened hybrid": -3.41, "r²SCAN+rVV10": -3.48, "rev-vdW-DF2": -3.71, "r²SCAN+rVV10 with spin–orbit coupling": -3.48}, "above_the_valence_band_eV": {"HSE06": 2.11, "screened hybrid": 2.39, "r²SCAN+rVV10": 1.74, "rev-vdW-DF2": 1.64, "r²SCAN+rVV10 with spin–orbit coupling": 1.73}, "below_the_conduction_band_eV": {"HSE06": 0.52, "screened hybrid": 0.87, "r²SCAN+rVV10": 0.51, "rev-vdW-DF2": 0.44, "r²SCAN+rVV10 with spin–orbit coupling": 0.49}, "notes_on_the_results": {"caution": ["In HSE06 the charge 0 is never the lowest (negative U)."]}}, {"transition": "(0/-1)", "from_the_vacuum_eV": {"HSE06": -3.65, "screened hybrid": -3.52, "r²SCAN+rVV10": -3.56, "rev-vdW-DF2": -4.0, "r²SCAN+rVV10 with spin–orbit coupling": -3.56}, "above_the_valence_band_eV": {"HSE06": 1.83, "screened hybrid": 2.27, "r²SCAN+rVV10": 1.66, "rev-vdW-DF2": 1.34, "r²SCAN+rVV10 with spin–orbit coupling": 1.66}, "below_the_conduction_band_eV": {"HSE06": 0.81, "screened hybrid": 0.99, "r²SCAN+rVV10": 0.58, "rev-vdW-DF2": 0.73, "r²SCAN+rVV10 with spin–orbit coupling": 0.57}, "notes_on_the_results": {"caution": ["In HSE06 the charge 0 is never the lowest (negative U)."]}}, {"transition": "(+1/-1)", "from_the_vacuum_eV": {"HSE06": -3.51, "screened hybrid": -3.46, "r²SCAN+rVV10": -3.52, "rev-vdW-DF2": -3.85, "r²SCAN+rVV10 with spin–orbit coupling": -3.52}, "above_the_valence_band_eV": {"HSE06": 1.97, "screened hybrid": 2.33, "r²SCAN+rVV10": 1.7, "rev-vdW-DF2": 1.49, "r²SCAN+rVV10 with spin–orbit coupling": 1.7}, "below_the_conduction_band_eV": {"HSE06": 0.67, "screened hybrid": 0.93, "r²SCAN+rVV10": 0.54, "rev-vdW-DF2": 0.59, "r²SCAN+rVV10 with spin–orbit coupling": 0.53}}], "agreement_of_the_methods": "HSE06, r²SCAN+rVV10 and rev-vdW-DF2 agree on the sign of the formation energy from the elements, and span 0.21 eV, or 27% of the largest. HSE06, screened hybrid, r²SCAN+rVV10 and rev-vdW-DF2 agree on its charge at mid-gap. From the vacuum, the 4 functionals' (+1/0) levels span 0.34 eV, or 13% of HSE06's gap. From the vacuum, the 4 functionals' (0/-1) levels span 0.48 eV, or 18% of HSE06's gap. From the vacuum, the 4 functionals' (+1/-1) levels span 0.39 eV, or 15% of HSE06's gap.", "states": [{"charge": 1, "method": "HSE06", "net_spin_μB": 0, "structure": "One O lies 0.07 Å inwards from a site of N, with 3 Si at 1.80 Å.", "Bader_charges_e": ["O -1.70"], "one_electron_levels_in_the_gap_eV": {"HSE06": [], "r²SCAN+rVV10 with spin–orbit coupling": []}, "charge_correction_eV": 1.13, "nearest_atoms": ["O 0.00 0.00 3.39", "Si 1.50 0.87 2.92", "Si -1.50 0.87 2.92", "Si 0.00 -1.74 2.92", "N 0.00 -1.65 1.23", "N 1.42 0.82 1.23", "N -1.43 0.82 1.23", "N -1.44 2.49 3.46", "N 2.87 0.00 3.46", "N 1.43 2.49 3.46", "N -1.44 -2.49 3.46", "N 1.44 -2.49 3.46", "N -2.88 0.00 3.46"]}, {"charge": 0, "method": "HSE06", "net_spin_μB": 1, "structure": "One O lies 0.08 Å outwards and 0.20 Å sideways from a site of N, with 3 Si at 1.69 and 1.85 (×2) Å.", "largest_moments_μB": ["Si 0.19", "Si 0.19", "O 0.12", "Si 0.07", "N 0.07", "N 0.07"], "Bader_charges_e": ["O -1.75"], "one_electron_levels_in_the_gap_eV": {"HSE06": ["0.93: up, filled, 47% on Si, 32% on N, 12% on O, 9% on W"], "r²SCAN+rVV10 with spin–orbit coupling": ["0.90: filled"]}, "nearest_atoms": ["O 0.00 0.00 3.54", "Si -1.38 0.79 2.95", "Si 0.30 -1.73 2.95", "Si 1.65 0.61 2.95", "N -1.27 0.73 1.25", "N -1.30 2.43 3.47", "N -2.75 -0.09 3.47", "N 0.18 -1.74 1.23", "N 1.60 0.71 1.23", "N -1.21 -2.55 3.45", "N 1.60 2.32 3.45", "N 1.64 -2.67 3.54", "N 3.13 -0.09 3.54"], "next_states_found": [{"higher_by_eV": {"HSE06": 0.08}, "net_spin_μB": 1, "structure": "One O lies 0.19 Å outwards and 0.51 Å sideways from a site of N, with 2 Si at 1.66 Å. From it, that site's other neighbours are 1 Si at 2.41 Å."}, {"higher_by_eV": {"HSE06": 0.1}, "net_spin_μB": 1, "structure": "One O lies 0.07 Å inwards from a site of N, with 3 Si at 1.80 Å."}]}, {"charge": -1, "method": "HSE06", "net_spin_μB": 0, "structure": "One O lies 0.46 Å outwards and 0.64 Å sideways from a site of N, with 2 Si at 1.61 and 1.74 Å. From it, that site's other neighbours are 1 Si at 2.50 Å. Of the host's atoms, these have drawn together: Si–Si from 2.89 to 2.46 Å.", "Bader_charges_e": ["O -1.67"], "one_electron_levels_in_the_gap_eV": {"HSE06": ["0.18: filled, 34% on W, 33% on N, 26% on Si, 7% on O"], "r²SCAN+rVV10 with spin–orbit coupling": ["0.27 (×2): filled"]}, "charge_correction_eV": 1.14, "nearest_atoms": ["O 0.00 0.00 3.95", "Si 1.49 -0.01 3.07", "Si -1.31 0.38 3.08", "Si 0.45 -2.24 2.92", "N -1.31 2.05 3.47", "N 1.64 1.85 3.46", "N -1.21 0.22 1.33", "N 1.63 0.19 1.28", "N -1.13 -3.04 3.44", "N -2.70 -0.57 3.50", "N 0.23 -2.32 1.19", "Si 0.22 2.73 3.01", "N 3.12 -0.63 3.55", "N 1.75 -3.25 3.51"], "next_states_found": [{"higher_by_eV": {"HSE06": 0.08}, "net_spin_μB": 0, "structure": "One Si lies 1.52 Å outwards and 0.27 Å sideways from a site of Si, with 2 N at 1.82 Å. From it, that site's other neighbours are 1 N at 3.35 Å. One O lies 0.23 Å sideways from a site of N, with 2 Si at 1.66 Å. Those two sites are 1.74 Å apart."}]}], "lowest_neutral_shapes_of_the_search": [{"method": "r²SCAN+rVV10, roughly, in the small cell", "above_the_lowest_eV": 0.0, "net_spin_μB": 1, "structure": "One O lies 0.09 Å outwards and 0.20 Å sideways from a site of N, with 3 Si at 1.70, 1.85 and 1.87 Å."}, {"method": "r²SCAN+rVV10, roughly, in the small cell", "above_the_lowest_eV": 0.13, "net_spin_μB": 1, "structure": "One O lies 0.24 Å outwards and 0.50 Å sideways from a site of N, with 2 Si at 1.67 Å. From it, that site's other neighbours are 1 Si at 2.39 Å."}, {"method": "r²SCAN+rVV10, roughly, in the small cell", "above_the_lowest_eV": 0.17, "net_spin_μB": 1, "structure": "One O lies 0.06 Å inwards and 0.07 Å sideways from a site of N, with 2 Si at 1.72 Å. From it, that site's other neighbours are 1 Si at 2.17 Å. Of the host's atoms, these have drawn together: Si–Si from 2.89 to 2.52 Å (×2)."}, {"method": "r²SCAN+rVV10, roughly, in the small cell", "above_the_lowest_eV": 1.08, "net_spin_μB": 1, "structure": "One Si lies 1.54 Å outwards and 0.25 Å sideways from a site of Si, with 2 N at 1.83 Å. From it, that site's other neighbours are 1 N at 3.39 Å. One O lies 0.20 Å sideways from a site of N, with 2 Si at 1.67 Å. Those two sites are 1.74 Å apart."}], "run_times": ["r²SCAN+rVV10 single point in our DFT code (112 atoms): 21 s on 4 vCPUs (AMD EPYC).", "r²SCAN+rVV10 rough relaxations of the search, up to eight in turn, in our DFT code, 15 runs (112 atoms): 73 to 3,758 s each on 4 vCPUs (AMD EPYC, Intel Xeon).", "relaxations with a learned potential, and not DFT (112 atoms): 13 s on one shared H100.", "relaxations with the learned potential PET-MAD, and not DFT (112 atoms): 169 s on 16 vCPUs (Intel Xeon).", "r²SCAN+rVV10 single point in our DFT code, 5 runs (252 atoms): 49 to 646 s each on 16 vCPUs (AMD EPYC, Intel Xeon).", "r²SCAN+rVV10 relaxation in our DFT code, 9 runs (252 atoms): 138 to 354 s each on 16 vCPUs (AMD EPYC, Intel Xeon).", "HSE06 single point in our DFT code (252 atoms): 15 s on one H200.", "HSE06 relaxation in our DFT code (252 atoms): 14 s on one H100.", "HSE06 relaxation in our DFT code, 8 runs (252 atoms): 14 to 37 s each on one H200.", "HSE06 search for a lower electronic state in our DFT code, 3 runs (252 atoms): 44 to 63 s each on one H200.", "r²SCAN+rVV10 search for a lower electronic state in our DFT code, 4 runs (252 atoms): 205 to 541 s each on 16 vCPUs (AMD EPYC, Intel Xeon).", "screened hybrid single point in our DFT code (252 atoms): 31 s on one H200.", "screened hybrid single point with a search for a lower electronic state in our DFT code, 2 runs (252 atoms): 6,220 to 7,845 s each on 16 vCPUs (Intel Xeon).", "rev-vdW-DF2 single point in our DFT code (252 atoms): 57 s on 16 vCPUs (AMD EPYC).", "rev-vdW-DF2 relaxation with a search for a lower electronic state in our DFT code, 3 runs (252 atoms): 88 to 281 s each on 16 vCPUs (AMD EPYC).", "r²SCAN+rVV10 spin–orbit single point in our DFT code (252 atoms): 18 s on one H200.", "r²SCAN+rVV10 spin–orbit single point with a search for a lower electronic state in our DFT code, 3 runs (252 atoms): 382 to 2,537 s each on 32 vCPUs (AMD EPYC, Intel Xeon).", "HSE06 search for a lower electronic state in our DFT code, 2 runs (252 atoms): 1,206 to 1,647 s each on 32 vCPUs (AMD EPYC, Intel Xeon).", "screened hybrid single point with a search for a lower electronic state in our DFT code, in which at least one calculation stopped for want of memory (252 atoms): 1,165 s on 16 vCPUs (AMD EPYC).", "screened hybrid single point with a search for a lower electronic state in our DFT code (252 atoms): 3,473 s on 60 vCPUs (Intel Xeon)."]}